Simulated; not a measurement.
{"material": "amorphous Si₃₈B₃₇H₂₅ at 2.259 g/cm³", "family": "covalent amorphous films", "design": {"base": "Si", "second": "H", "second_percent": 25, "third": "B", "third_percent": 37, "fourth": null, "fourth_percent": 0, "packing": 103}, "nominal_atomic_percent": {"B": 37.0, "H": 25.0, "Si": 38.0}, "method": "One cell of this glass, which learned potentials quenched from the melt and DFT then relaxed. One cell's values scatter about the glass's. Springs hindered gas molecules from forming while it was hot, and where there is Si they also hinder any O from bonding to C or H. The density is an input. So fast a quench leaves far more dangling bonds than a real film has, and the composition may really crystallise or unmix. VASP then calculated the cells in r²SCAN+rVV10 at one k-point, without spin. A cell counts as relaxed if no force is over 0.15 eV/Å. A learned potential proposes how the ions follow a strain or a field, and directions in which it slides are pinned. That can leave one cell's modulus a fifth too high. The moduli are Voigt's averages, an upper bound. Neighbours are counted within 0.4 Å of the sum of their covalent radii but not across four-membered rings, and their means are over the atoms other than hydrogen. The mean bond length averages each kind of bond's median, and leaves out bonds to hydrogen. The formation energy is from the elements' crystals and molecules, whose runs had their own cutoff and k-meshes, with no correction. The electrons' responses are plain r²SCAN's. The spectrum is of independent electrons on a finer mesh, with the empty bands raised by HSE06's shift. The index is at 633 nm, from ε∞ in a finite field, with that spectrum's dispersion. A defect's absorption can pull a cell's index below √ε∞.", "check_against_measurements": {"summary": "Against measurements on deposited films, at their measured densities, this method's mean error, and its root-mean-square error in a change, were: Young's modulus 15% high and 31% (9 cases, and 4 with no value); index 31% high and 76% (10 cases, and 7 with no value); dielectric constant κ 4% low and 23% (13 cases, and 1 with no value). Over amorphous materials of all sorts, they were 1% high and 2% for 50 bond lengths, and 1% high and 13% for 53 coordination numbers. The index did no better than predicting no change. No formation energy or thermal conductivity was compared.", "properties": {"Young's modulus": {"bar": "missed, with an error in a change of 31%, against a bar of 22% and 143% for predicting no change", "least_change_taken_as_resolved": "37%"}, "dielectric constant κ": {"bar": "missed, with an error in a change of 23%, against a bar of 15% and 40% for predicting no change", "least_change_taken_as_resolved": "27%"}, "mean bond length": {"bar": "missed, with an error in a change of 2.7% among films, against a bar of 2% and 22% for predicting no change", "least_change_taken_as_resolved": "4%"}, "mean coordination number": {"bar": "missed, with an error in a change of 13% (15% among films), against a bar of 10% and 69% for predicting no change", "least_change_taken_as_resolved": "17%"}}, "failed": {"refractive index": "an error in a change of 76%, against a bar of 3.5% and 18% for predicting no change"}}, "atoms_in_the_cell": {"B": 44, "H": 30, "Si": 45}, "density_g_per_cm3": 2.259, "mean_coordination": 5.0, "mean_bond_length_angstrom": 2.014, "formation_energy_ev_per_atom": 0.191, "pressure_gpa": 4.9, "failures": ["It gave no elastic constants. The learned potential, which proposes the ions' moves, kept sliding into other minima."], "structure_from_the_learned_potential": {"cubic_cell_side_angstrom": 10.916, "positions_angstrom": {"B": [[2.903, 10.215, 9.467], [7.197, 0.749, 3.207], [2.206, 4.22, 1.557], [7.928, 0.62, 6.54], [5.542, 0.509, 3.84], [0.553, 4.333, 1.148], [6.252, 0.929, 9.734], [9.229, 5.318, 9.177], [5.453, 1.573, 5.363], [3.655, 0.459, 8.489], [6.792, 10.279, 4.181], [5.564, 10.609, 5.351], [10.584, 4.298, 4.524], [6.85, 1.967, 6.561], [9.957, 3.214, 3.406], [0.819, 5.414, 3.872], [2.437, 4.625, 3.369], [1.344, 4.18, 4.934], [7.18, 10.18, 5.841], [5.39, 0.259, 8.226], [2.73, 2.967, 2.584], [8.478, 4.705, 7.686], [2.839, 10.371, 0.201], [2.384, 3.0, 4.273], [10.864, 1.944, 2.791], [0.757, 7.716, 9.759], [1.25, 5.469, 2.232], [6.839, 2.787, 5.087], [10.341, 3.219, 1.754], [8.309, 2.017, 5.638], [4.348, 9.768, 8.594], [5.077, 1.376, 0.058], [3.39, 0.933, 10.313], [8.271, 0.377, 4.723], [6.174, 2.082, 3.691], [4.287, 0.048, 0.838], [1.569, 1.895, 3.21], [5.958, 10.785, 0.247], [1.17, 2.636, 1.564], [4.721, 1.554, 9.264], [7.92, 2.072, 3.98], [0.468, 2.623, 4.469], [6.178, 0.424, 6.761], [10.477, 4.814, 2.665]], "H": [[5.598, 2.823, 2.986], [0.778, 6.503, 4.357], [1.602, 4.502, 6.057], [9.342, 10.845, 4.48], [9.59, 5.565, 2.453], [0.286, 4.715, 0.063], [1.213, 7.093, 10.698], [8.823, 2.792, 9.768], [1.299, 1.903, 0.654], [4.604, 2.665, 8.87], [1.13, 8.051, 3.586], [0.21, 1.893, 5.368], [6.529, 3.993, 5.201], [3.419, 5.258, 3.592], [1.417, 6.571, 1.836], [6.646, 2.613, 7.521], [7.88, 8.266, 0.482], [9.487, 7.037, 4.071], [8.679, 2.853, 3.303], [9.454, 2.946, 1.009], [4.628, 9.903, 5.541], [10.317, 0.902, 2.651], [3.787, 2.531, 2.278], [10.3, 4.738, 9.49], [3.239, 6.215, 5.336], [1.86, 10.292, 0.848], [2.604, 1.794, 10.476], [9.292, 2.564, 5.973], [0.77, 1.922, 9.556], [2.791, 7.837, 2.415]], "Si": [[6.244, 6.97, 4.824], [1.139, 2.908, 8.313], [6.392, 7.789, 8.151], [3.58, 4.692, 0.166], [4.498, 6.255, 6.135], [3.755, 2.587, 5.725], [9.235, 5.115, 5.833], [2.046, 6.863, 8.421], [9.361, 10.9, 7.722], [2.967, 8.587, 5.467], [1.883, 10.906, 3.436], [9.884, 7.211, 8.933], [4.089, 10.637, 2.772], [5.536, 3.348, 0.647], [6.587, 4.351, 8.299], [4.378, 9.146, 10.633], [3.95, 8.06, 7.588], [0.126, 9.557, 6.853], [9.466, 10.45, 0.347], [6.836, 4.921, 1.972], [7.457, 5.128, 4.298], [1.168, 7.336, 6.277], [9.29, 8.227, 3.201], [6.417, 9.825, 9.381], [8.193, 5.494, 0.033], [1.782, 10.589, 5.688], [0.514, 9.12, 2.782], [6.325, 6.192, 9.77], [4.604, 6.858, 0.255], [4.438, 4.265, 7.269], [9.755, 7.331, 6.578], [5.701, 7.057, 2.359], [9.708, 3.398, 8.411], [3.895, 8.354, 3.265], [2.73, 4.642, 8.87], [10.885, 8.602, 0.575], [8.98, 7.397, 1.027], [1.085, 9.578, 9.041], [7.588, 8.267, 6.229], [10.643, 0.523, 9.574], [7.472, 10.682, 1.509], [2.477, 1.322, 7.137], [8.73, 9.315, 9.324], [7.143, 2.729, 9.93], [7.135, 8.821, 2.871]]}}, "structure_relaxed_by_dft": {"cubic_cell_side_angstrom": 10.916, "positions_angstrom": {"B": [[2.811, 10.279, 9.416], [7.178, 0.796, 3.169], [2.209, 4.224, 1.487], [7.932, 0.686, 6.496], [5.518, 0.559, 3.817], [0.512, 4.394, 1.239], [6.226, 0.95, 9.739], [9.324, 5.312, 9.191], [5.454, 1.636, 5.338], [3.643, 0.496, 8.446], [6.761, 10.327, 4.165], [5.541, 10.661, 5.34], [10.536, 4.088, 4.564], [6.842, 2.041, 6.522], [9.805, 3.122, 3.352], [1.238, 4.897, 4.134], [2.726, 4.669, 3.058], [1.076, 3.478, 5.118], [7.16, 10.238, 5.821], [5.385, 0.296, 8.218], [2.713, 2.974, 2.589], [8.507, 4.872, 7.668], [2.831, 10.37, 0.144], [2.542, 3.375, 4.263], [10.827, 1.888, 2.746], [0.751, 7.798, 9.745], [1.282, 5.402, 2.41], [6.824, 2.868, 5.039], [10.334, 3.189, 1.73], [8.277, 2.087, 5.592], [4.308, 9.83, 8.55], [5.039, 1.367, 0.06], [3.372, 0.958, 10.303], [8.241, 0.419, 4.68], [6.14, 2.139, 3.668], [4.278, 10.893, 0.834], [1.504, 2.042, 3.438], [5.98, 10.822, 0.238], [1.141, 2.682, 1.595], [4.687, 1.563, 9.27], [7.909, 2.124, 3.926], [10.9, 2.312, 4.433], [6.153, 0.505, 6.737], [10.512, 4.708, 2.757]], "H": [[5.55, 2.898, 2.987], [1.31, 5.897, 4.827], [1.204, 3.686, 6.329], [9.303, 10.869, 4.424], [9.679, 5.548, 2.687], [0.192, 4.898, 0.211], [1.282, 7.165, 10.657], [8.425, 2.772, 10.627], [1.305, 1.89, 0.736], [4.602, 2.692, 8.902], [1.343, 8.101, 3.542], [10.631, 1.449, 5.202], [6.456, 4.079, 5.158], [3.718, 5.318, 3.204], [1.308, 6.564, 2.177], [6.727, 2.68, 7.499], [7.98, 8.367, 0.509], [9.596, 7.071, 4.129], [8.518, 2.967, 3.114], [9.511, 2.935, 0.915], [4.631, 9.916, 5.538], [10.393, 0.808, 2.49], [3.676, 2.357, 2.27], [10.451, 4.757, 9.346], [3.187, 6.086, 5.282], [1.884, 10.205, 0.835], [2.586, 1.818, 10.495], [9.218, 2.676, 5.978], [0.681, 1.988, 9.511], [3.164, 7.448, 2.714]], "Si": [[6.065, 7.072, 4.683], [1.118, 2.984, 8.081], [6.348, 7.795, 8.15], [3.541, 4.712, 0.083], [4.419, 6.283, 6.093], [3.821, 2.74, 5.722], [9.177, 5.008, 5.777], [1.979, 6.912, 8.378], [9.381, 0.044, 7.641], [2.897, 8.503, 5.56], [1.923, 0.085, 3.512], [9.848, 7.274, 9.007], [4.096, 10.623, 2.771], [5.471, 3.351, 0.543], [6.645, 4.428, 8.357], [4.354, 9.166, 10.52], [3.959, 8.036, 7.686], [0.107, 9.576, 6.799], [9.562, 10.601, 0.305], [6.871, 4.854, 1.834], [7.371, 5.177, 4.183], [0.949, 7.361, 6.295], [9.426, 8.218, 3.202], [6.456, 9.832, 9.332], [8.323, 5.523, 0.045], [1.85, 10.57, 5.745], [0.63, 9.163, 2.781], [6.417, 6.236, 9.81], [4.602, 6.891, 0.205], [4.526, 4.35, 7.312], [9.545, 7.192, 6.657], [6.002, 7.091, 2.11], [9.704, 3.426, 8.326], [4.081, 8.332, 3.477], [2.71, 4.685, 8.786], [0.031, 8.703, 0.58], [9.055, 7.453, 1.024], [1.026, 9.669, 8.967], [7.492, 8.291, 6.181], [10.638, 0.669, 9.469], [7.54, 10.779, 1.455], [2.541, 1.385, 7.079], [8.778, 9.434, 9.318], [7.135, 2.731, 9.905], [7.297, 8.934, 2.842]]}}, "run_times": ["melt and quenches on learned NEPs in LAMMPS, and an anneal on PET-MAD-S 1.6, 6 runs (119 to 123 atoms): 4,794 to 7,134 s each on 4 vCPUs (AMD EPYC, Intel Xeon).", "r²SCAN+rVV10 relaxation in VASP, 6 runs (119 to 123 atoms): 498 to 780 s each on 16 vCPUs (AMD EPYC, Intel Xeon).", "r²SCAN response to a field in VASP, 4 runs (119 to 123 atoms): 856 to 1,362 s each on 16 vCPUs (AMD EPYC).", "r²SCAN+rVV10 force constants in VASP, with no result: 360 s on 16 vCPUs (AMD EPYC).", "r²SCAN+rVV10 elastic constants in VASP, 5 runs (119 to 123 atoms): 629 to 1,129 s each on 16 vCPUs (AMD EPYC).", "HSE06 levels in VASP, 4 runs (119 to 123 atoms): 54 to 97 s each on 16 vCPUs (AMD EPYC, Intel Xeon).", "r²SCAN optical spectrum in VASP, 4 runs (119 to 123 atoms): 196 to 411 s each on 16 vCPUs (AMD EPYC, Intel Xeon).", "r²SCAN+rVV10 force constants in VASP, 3 runs (119 to 123 atoms): 331 to 558 s each on 16 vCPUs (AMD EPYC, Intel Xeon).", "r²SCAN+rVV10 elastic constants in VASP, with no result: 337 s on 16 vCPUs (AMD EPYC)."]}